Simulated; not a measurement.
{"formula": "Bi2S6O21", "space_group": "P-1", "property": "point defect", "of": {"defect": "La on Bi's site", "site": ["Bi", "2i", 0.0821, 0.0927, 0.2639]}, "method": {"name": "r²SCAN supercell at one k-point, searched from several starting structures in PBEsol, corrected for its size, and set against HSE06's band edges", "program": "VASP 6.6.1, with our DFT code for the band edges and the permittivity, and pydefect 0.10.1 for the correction", "known_error": "This sort of defect wasn't checked systematically, but donors' levels deeper than 0.1 eV were 0.4 eV from measured ones on average, and anion vacancies' 0.6 eV; formation energies were 0.5 eV off for Schottky and Frenkel pairs, nearly all in halides, and a like calculation of neutral oxygen vacancies was 0.8 eV off."}, "notes": ["The band edges are HSE06's, by our DFT code, 6.0 eV apart. Aligned by the mean electrostatic potential, HSE06's valence-band top lies 0.78 eV below r²SCAN's, and its conduction-band bottom 0.32 eV above r²SCAN's, whose gap is 4.86 eV with the supercell's settings. These values leave out spin–orbit coupling, which narrows the ground state's gap by 1.14 eV. Unless it is said below, a deep level stays put while those edges move, so its depth changes by that edge's shift.", "The remaining notes are on the crystal's structure and ground state.", "With spin–orbit coupling a gap in r²SCAN is usually too narrow, so it needn't be nearer the real one than the gap without."], "caution": "Some of these results are doubtful; see the notes after them.", "structure": {"cell": {"a": 6.623, "b": 10.239, "c": 11.66, "alpha": 90.78, "beta": 96.42, "gamma": 94.46}, "sites": [["Bi", "2i", 0.0821, 0.0927, 0.2639], ["Bi", "2i", 0.3326, 0.4138, 0.7196], ["S", "2i", 0.0812, 0.8112, 0.4512], ["S", "2i", 0.1413, 0.445, 0.2375], ["S", "2i", 0.172, 0.1672, 0.9297], ["S", "2i", 0.2023, 0.6686, 0.9063], ["S", "2i", 0.4268, 0.0694, 0.7733], ["S", "2i", 0.4586, 0.7022, 0.5398], ["O", "2i", 0.0028, 0.9106, 0.1304], ["O", "2i", 0.0054, 0.5087, 0.6904], ["O", "2i", 0.0236, 0.422, 0.1108], ["O", "2i", 0.0314, 0.8035, 0.569], ["O", "2i", 0.0747, 0.2476, 0.6344], ["O", "2i", 0.16, 0.9409, 0.42], ["O", "2i", 0.1761, 0.7761, 0.8259], ["O", "2i", 0.1834, 0.1666, 0.0529], ["O", "2i", 0.206, 0.2969, 0.8826], ["O", "2i", 0.2148, 0.3203, 0.2734], ["O", "2i", 0.2256, 0.703, 0.0254], ["O", "2i", 0.2433, 0.0081, 0.707], ["O", "2i", 0.2609, 0.7162, 0.442], ["O", "2i", 0.306, 0.5423, 0.2217], ["O", "2i", 0.3455, 0.5789, 0.8708], ["O", "2i", 0.3702, 0.0881, 0.9049], ["O", "2i", 0.3736, 0.6258, 0.6294], ["O", "2i", 0.4087, 0.0141, 0.2096], ["O", "2i", 0.4178, 0.3733, 0.5282], ["O", "2i", 0.4577, 0.1683, 0.426], ["O", "2i", 0.4846, 0.1992, 0.7338]], "relaxed_in": "r²SCAN", "starting_structure": "a calculated one from the Materials Project"}, "values": {"stable_charges": null, "transition_levels": null, "formation_energy_with_fermi_level_at_valence_band_top_eV": null, "formation_energy_with_fermi_level_in_mid_gap_eV": null}, "ground_state": {"method": "r²SCAN", "program": "our DFT code", "energy_above_hull_meV_per_atom": 0, "magnetic_order": "none"}, "notes_on_the_results": {"notes": ["Charges from +2 to −2 were calculated, in a supercell of 116 atoms whose images lie 11.8 Å apart. There, at one mean-value k-point, away from Γ, VASP relaxed 109 defect structures with PBEsol, and then, with r²SCAN, the best at each charge that the defect held. A relaxation stops, often at its first step in the second functional, once it is predicted to gain under 4 meV more in the first or 8 meV in the second, and that gain is counted. One that runs out of steps may have up to 50 meV left. The size correction (after Kumagai and Oba) uses a static permittivity of 9.9 to 17.2 by axis. Each of two sites of Bi had its own search through the charges. The numbers here are for the site Bi1, on which the defect costs least in PBEsol at a charge of 0.", "The defect's levels aren't settled, since at a charge of +1 a run didn't finish or didn't settle.", "The study goes on without counting those runs of the defect, so none of the numbers below is settled. As the Fermi level rises through the gap, the defect's charge goes from +1 to 0, then −2. (+1/0) lies 1.12 eV above the valence-band top and 4.84 eV below the conduction-band bottom: its hole traps itself on a pair of O that were 2.42 Å apart. That comes from the closed shell's own orbital, counted from the band edge, which avoids the self-interaction that spreads such a carrier. This level moves with that edge, so HSE06's shift is no part of its depth. This study doesn't try the perfect crystal, which may trap a hole as deeply by itself. (0/−2) lies 3.64 eV above the valence-band top and 2.31 eV below the conduction-band bottom. It takes more than one electron at once (negative U), and there the charge −1 lies 0.81 eV higher.", "At a charge of 0, it has 9 O at 2.43 to 2.82 Å, where Bi had 9 O at 2.38 to 2.99 Å. At a charge of −2, it has 9 O at 2.41 to 2.68 Å, where Bi had 8 O at 2.38 to 2.72 Å, and 2 O atoms have moved 1.2 to 1.4 Å off their sites. At a charge of +1 the defect has the trapped hole. It is shared by two O, which close from 2.42 to 2.27 Å and hold 57% and 30% of its orbital.", "Formation energy, not settled: −0.05 eV with the Fermi level in mid-gap (−1.17 eV at the valence-band top and −4.67 eV at the conduction-band bottom), under the conditions of growth that favour the defect most, with chemical potentials, counted from the elements at 0 K, of −12.37 eV for La and −4.67 eV for Bi, in equilibrium with solid La₂S₆O₂₁ (structure by analogy). Where the energy is below zero, the defect would form until it had moved the Fermi level.", "At a charge of +1 the defect can capture an electron from the conduction-band bottom, which frees 4.84 eV. Its luminescence isn't settled, since its levels aren't, so these numbers are only for information. The atoms then move, by 4.7 amu^½ Å in mass-weighted distance, and give 1.65 eV to phonons, so the emission peaks at 3.19 eV. Of that relaxation, 0.45 eV is the correction for the cell's size, mostly for the ions' polarisation beyond it. The motion and its forces are only those within the cell. By the forces that set off that motion, the phonons' mean energy is 75 meV, and so the Huang–Rhys factor is 22. That makes the band 0.83 eV wide at half its height in the cold, and 0.87 eV at 300 K. The two states' parabolas cross 1.5 eV up, which is the classical barrier to capture without light. Any error in HSE06's gap passes into these energies.", "At a charge of +2 and +1 at least one starting structure didn't settle, or rearranged the whole cell, and is left out. Where La has a partly filled d or f shell, its levels are less sure, since r²SCAN misplaces such a shell.", "The levels on the other site are only for information, and are from r²SCAN's energies, counted from HSE06's valence-band top. On Bi2 it costs 0.18 eV more in mid-gap, and has (+1/0) at 1.03 eV, though that isn't settled. On Bi2 the levels aren't settled, since at a charge of +1 the whole cell rearranged. Started from the same rearrangement, the perfect supercell gains nothing that matters in PBEsol, so the rearrangement is the defect's own, and reaches too far for this cell. So a lower state on another site may have been missed.", "An electron that might trap itself beside it wasn't sought. This La has its usual valence at a charge of 0, so at −2 the last electrons may be trapped on the host's atoms beside it. Only the nearest neighbours are listed, so longer bonds may be left out. An element's sites are numbered in the order in which the structure lists them.", "The remaining notes are on the crystal's structure and ground state.", "The ground state's band edges weren't searched for again with spin–orbit coupling, so its gap with that may be too wide.", "Without spin–orbit coupling, a wide gap in r²SCAN of an oxide of Bi is typically within about 10% of the measured edge of absorption."]}, "run_times": {"this_property": ["Our DFT code, r²SCAN single point, 2 runs (58 atoms): 15 s (16 k-points) and 37 s (60 k-points) on 16 vCPUs (AMD EPYC).", "Our DFT code, HSE06 single point with band energies (58 atoms, 8 k-points, bands at 4 k-points): 5.1 min on 32 vCPUs (AMD EPYC).", "Our DFT code, r²SCAN single point with band energies (58 atoms, 30 k-points, bands at 4 k-points): 27 s on 16 vCPUs (AMD EPYC).", "Our DFT code, r²SCAN DFPT Γ-point phonons, permittivity and Born charges with their ground state (58 atoms, 16 k-points, further k-points of its own for the field's response): 5.3 min on 16 vCPUs (AMD EPYC).", "pydefect, finite-size charge corrections, 114 runs: 2 to 11 s each on 4 vCPUs, summing to 5.0 min.", "Its runs, timed or not, include those on the perfect crystal, and any on an element, but not those behind its hull of competing phases."]}}